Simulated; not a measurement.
{"formula": "BaCo4Ge6", "space_group": "I-42m", "property": "magnetic ground state among collinear orders", "method": {"name": "r²SCAN", "program": "dft", "known_error": "On metals of V to Ni other than oxides and halides in our tests, it told rightly whether a magnet has a net moment or is an antiferromagnet in 82 of 96, made strong magnets' net moments 14% too large on average, and gave moments to 13 of 22 that have no magnetic order. Its competing phases and elements may have used any of our builds. Put on one zero, their energies agreed within 0.13 meV per atom in nine of ten, but about one magnetic run in fifty ended in another state."}, "notes": ["The moments are spins alone, and a site's is that within a sphere whose radius is about 0.4 of its atom's shortest bond.", "The polarisation is averaged over about 0.1 eV.", "Moments that are too large can reverse the polarisation's sign, as they do in iron.", "r²SCAN puts the magnetic metals Cr, Fe and Co too low in energy beside many of their compounds, so one that has been made can seem unstable, most of all where that element is among its competing phases.", "In our tests r²SCAN made most magnetic metals' net moments too large, a few by over half. A weak moment can be several times too large, and even a large one may not be real."], "caution": "Some of these results are doubtful; see the notes after them.", "values": {"magnetic_order": "ferromagnetic", "kind_of_order_is_decided_in_this_method": false, "net_moment_μB_per_formula_unit": 0.54, "magnetisation_T": 0.036, "site_moments_μB": {"Co": 0.17}, "spin_polarisation_at_fermi_level_percent": 0, "list_of_orders": [{"order": "spins opposed in all of the Co–Co pairs at 4.35 Å", "energy_meV_per_magnetic_atom": -0.4}, {"order": "parallel spins (0.1 μB on Co)", "energy_meV_per_magnetic_atom": 0}, {"order": "no moments", "energy_meV_per_magnetic_atom": 0.8}]}, "structure": {"cell": {"a": 6.423, "c": 8.568}, "sites": [["Ba", "2a", 0, 0, 0], ["Co", "8i", 0.1625, 0.1625, 0.4085], ["Ge", "4c", 0, 0.5, 0], ["Ge", "8i", 0.1848, 0.1848, 0.6911]], "relaxed_in": "r²SCAN", "starting_structure": "a calculated one from the Open Quantum Materials Database"}, "ground_state": {"method": "r²SCAN", "program": "dft", "energy_above_hull_meV_per_atom": 155}, "notes_on_the_results": {"notes": ["By their coarse meshes of k-points, the list's energies can be several meV off.", "The magnetic order is undecided, since the lowest states are too close to rank with confidence. One of them has opposed spins and no net moment, and the values are for another. DFT often gives a metal weak moments that the real one lacks, so this one's may not be real.", "This is the lowest state found from eight collinear starts. The list's distances and energies, per Co, are from rougher runs with fewer k-points, on the structure relaxed from parallel spins. With the full k-points, and relaxed only where that promised a gain, the best other state lies 0.3 meV per Co higher."]}}